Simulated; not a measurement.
{"material": "P6/mmm ScB₂(10-11) on P6/mmm YSi₂(10-10)", "family": "joints between two conductors", "design": {"substrate": "YSi2 P6/mmm", "film": "ScB2", "fit": 1}, "method": "One abrupt interface between two stoichiometric slabs in vacuum, at 0 K, with the film strained to the substrate. Indices are on the axes of each space group's standard setting. Each crystal was relaxed beforehand in r²SCAN+rVV10 in VASP. The learned potential PET-MAD ranked its faces and endings, and with D3 chose the arrangement, and but for magnetic metals and some other magnets set the film's thinning and inner displacements and each slab's far face, which DFT holds as they are. r²SCAN+rVV10 in our DFT code (PAW, 480 eV, dipole correction) relaxed up to 6 Å on each side of the interface, and the same atoms of each slab alone, for up to three pairs of endings. The values are those of the pair with the highest work of separation less the cost of its two cuts, which is the potential's less what the bare slabs gain in DFT.", "check_against_measurements": {"summary": "The works were compared with published values for 30 pairs. The 6 pairs of solid elements, whose values rest on estimated surface energies, were 0.27 J/m² off (root mean square), but the 24 of a metal on a carbide, nitride or boride, mostly measured as liquid drops and then raised by 28% (the median by which the solid metals' calculated surface energies exceed their liquids' measured surface tensions), were 1.3 J/m² too high on average, and their differences hardly beat predicting none (1.15 against 1.26 J/m²). The work functions of 41 faces, nearly all of elements, were 0.31 eV off, and 0.11 eV too low on average. Works between other compounds, and the distance, are unchecked. About a fifth of the library was added after this comparison: most of its magnets, ordered alloys and semimetals, every crystal of over 24 atoms, and those with Pr, Nd or a noble gas.", "properties": {"work of separation": {"bar": "missed, with an error in a change of 1.18 J/m², against a bar of 0.45 and 1.44 for predicting no change", "least_change_taken_as_resolved": "1.45 J/m²"}, "contact potential": {"bar": "missed, with an error in a change of 0.41 eV, against a bar of 0.30 and 0.82 for predicting no change", "least_change_taken_as_resolved": "0.45 eV"}}}, "warnings": ["Nothing tests how far the two crystals would react in time, or whether this interface could be grown. Other faces, endings or oxygen contents can give very different values."], "substrate": {"formula": "YSi2", "space_group": "P6/mmm", "lattice_lengths_A": [4.067, 4.067, 3.975], "face": "(10-10)", "cells_in_the_ending": 1, "outer_planes_before_relaxing": "Si, Y at 1.2 Å, Si at 2.3 Å", "on_the_relaxed_bare_face": "each element's outermost atom lies at a depth of 0.0 Å for Si and 1.1 Å for Y", "bare_work_function_eV": 4.57}, "film": {"formula": "ScB2", "space_group": "P6/mmm", "lattice_lengths_A": [3.143, 3.143, 3.53], "face": "(10-11)", "cells_in_the_ending": 1, "outer_planes_before_relaxing": "B, Sc at 0.4 Å, B at 0.7 Å, B at 2.2 Å", "on_the_relaxed_bare_face": "each element's outermost atom lies at a depth of 0.0 Å for B and 0.1 Å for Sc", "note": "The lattice lengths are the unstrained crystal's, and the bare levels the strained film's.", "bare_work_function_eV": 3.79}, "fit": "6 cells of ScB₂(10-11) on 5 of YSi₂(10-10), with [10-1-2] along [1-21-6], in 80.8 Å² and 168 atoms; the film is strained by +0.4% and −4.2% in the plane and +0.4% along its normal", "values": {"work_of_separation_J_per_m2": 2.64, "shortest_distance_across_A": 1.99, "contact_potential_eV": -0.79}, "standard_errors": {}, "definitions": {"work_of_separation_J_per_m2": "The energy to part the interface into two relaxed slabs, with the film still strained.", "shortest_distance_across_A": "The shortest distance between an atom of the substrate and one of the film.", "contact_potential_eV": "The film's work function less the substrate's, on the bare faces that join."}, "search": ["the learned potential PET-MAD, with D3's dispersion, relaxed 32 placings, and has a work of separation of 2.91 J/m² for this one", "YSi₂ ends, before relaxing and in one cell of its face, in Si, Y at 1.2 Å, Si at 2.3 Å", "ScB₂ ends, before relaxing and in one cell of its face, in B, Sc at 0.4 Å, B at 0.7 Å, B at 2.2 Å"], "other_endings": [], "bonding": "shortest distance across 1.99 Å (B–Si, the film's atom first); contacts within 1.17 times their covalent radii and 0.7 Å of both atoms' shortest: B–Si 13.6 per nm² at 1.99–2.26 Å, Sc–Si 4.9 per nm² at 2.62–2.70 Å, B–Y 1.2 per nm² at 2.84 Å", "structure": {"cell_A": [[-7.951, 4.067, 0.0], [-3.975, -8.133, 0.0], [0.0, 0.0, 40.32]], "symbols": "Si Y Si Si Y Si Si Y Si Si Y Si Si Y Si Si Y Si Si Y Si Si Y Si Si Y Si Si Y Si Si Y Si Si Y Si Si Y Si Si Y Si Si Y Si Si Y Si Si Y Si Si Y Si Si Y Si Si Y Si B Sc B B Sc B B Sc B B Sc B B Sc B B Sc B B Sc B B Sc B B Sc B B Sc B B Sc B B Sc B B Sc B B Sc B B Sc B B Sc B B Sc B B Sc B B Sc B B Sc B B Sc B B Sc B B Sc B B Sc B B Sc B B Sc B B Sc B B Sc B B Sc B B Sc B B Sc B B Sc B B Sc B B Sc B B Sc B B Sc B", "substrate_atoms": 60, "positions_from_the_learned_potential_A": [[-5.96, -0.0, 7.35], [-7.95, -2.03, 8.44], [-5.96, -4.07, 9.63], [-5.96, -2.04, 10.83], [-7.95, -4.07, 12.03], [-5.96, -2.03, 13.15], [-5.96, -0.0, 14.32], [-7.95, -2.02, 15.41], [-5.97, -4.18, 16.64], [-5.99, -2.08, 17.7], [-7.98, -4.06, 18.95], [-5.7, -2.18, 20.0], [-9.94, -4.07, 7.35], [-7.95, 2.03, 8.44], [-5.96, -0.0, 9.63], [-5.96, 2.03, 10.83], [-7.95, -0.0, 12.03], [-5.96, 2.03, 13.15], [-9.94, -4.07, 14.32], [-7.94, 2.06, 15.46], [-6.03, 0.03, 16.64], [-6.03, 2.04, 17.88], [-7.96, -0.14, 19.04], [-6.39, 1.72, 20.44], [-1.99, -0.0, 7.35], [-3.97, -2.03, 8.44], [-9.94, -0.0, 9.63], [-1.99, -2.04, 10.83], [-3.98, -4.07, 12.03], [-1.99, -2.03, 13.15], [-1.99, -0.0, 14.32], [-3.99, -2.02, 15.48], [-1.99, -3.89, 16.7], [-2.03, -2.02, 18.28], [-4.03, -4.25, 18.91], [-3.14, -1.88, 20.48], [-5.96, -4.07, 7.35], [-7.95, -6.1, 8.44], [-1.99, -0.0, 9.63], [-5.96, -6.1, 10.83], [-3.98, -0.0, 12.03], [-5.96, -6.1, 13.15], [-5.96, -4.07, 14.32], [-3.97, 1.98, 15.46], [-2.0, -0.1, 16.71], [-6.0, -6.17, 17.96], [-4.14, 0.15, 18.87], [-5.91, -7.0, 20.46], [-9.94, -0.0, 7.35], [-3.97, -6.1, 8.44], [-9.94, -4.07, 9.63], [-9.94, -2.04, 10.83], [-0.0, -0.0, 12.03], [-9.94, -2.03, 13.15], [-9.94, -0.0, 14.32], [-3.98, -6.12, 15.46], [-9.85, -4.1, 16.63], [-9.9, -2.0, 17.68], [-11.81, -4.08, 18.81], [-10.05, -1.96, 19.98], [-6.5, 3.32, 32.97], [-5.47, 1.11, 32.88], [-7.68, 2.23, 32.49], [-0.77, -1.3, 31.02], [-6.3, 3.22, 30.61], [-5.22, 0.97, 30.31], [-6.19, 1.46, 28.85], [-8.43, 2.61, 28.5], [-6.01, 3.06, 28.14], [-7.0, 3.57, 26.7], [-5.92, 1.32, 26.35], [-8.15, 2.46, 25.99], [-4.49, 2.29, 24.56], [-6.72, 3.44, 24.19], [-5.62, 1.17, 23.87], [-6.63, 1.69, 22.52], [-4.2, 2.13, 22.01], [-10.4, -4.85, 21.73], [-7.83, 0.61, 32.97], [-6.79, -1.6, 32.88], [-9.01, -0.48, 32.49], [-2.1, -4.02, 31.02], [-7.63, 0.51, 30.61], [-6.54, -1.75, 30.31], [-7.52, -1.25, 28.85], [-9.75, -0.1, 28.5], [-7.34, 0.35, 28.14], [-8.33, 0.86, 26.7], [-7.25, -1.39, 26.34], [-9.48, -0.26, 25.98], [-5.82, -0.43, 24.56], [-8.05, 0.71, 24.19], [-6.96, -1.53, 23.83], [-7.93, -1.01, 22.35], [-5.56, -0.51, 22.02], [-7.75, 0.6, 21.75], [-3.19, -0.06, 32.97], [-2.15, -2.28, 32.88], [-4.37, -1.16, 32.49], [-5.41, -0.63, 31.02], [-2.99, -0.17, 30.61], [-1.91, -2.42, 30.31], [-2.88, -1.93, 28.85], [-5.11, -0.78, 28.5], [-2.7, -0.33, 28.14], [-3.69, 0.18, 26.7], [-2.6, -2.07, 26.34], [-4.84, -0.93, 25.99], [-1.17, -1.12, 24.55], [-3.42, 0.03, 24.22], [-2.31, -2.23, 23.84], [-3.31, -1.71, 22.5], [-0.88, -1.25, 21.95], [-3.16, -0.11, 21.73], [-9.16, -2.1, 32.97], [-8.12, -4.31, 32.88], [-10.33, -3.19, 32.49], [-3.42, -6.73, 31.02], [-8.95, -2.21, 30.61], [-7.87, -4.46, 30.31], [-8.84, -3.96, 28.85], [-11.08, -2.81, 28.5], [-8.66, -2.36, 28.14], [-9.65, -1.85, 26.7], [-8.57, -4.1, 26.34], [-10.8, -2.96, 25.98], [-7.14, -3.14, 24.55], [-9.37, -2.0, 24.16], [-8.29, -4.25, 23.84], [-9.23, -3.77, 22.34], [-6.87, -3.28, 22.08], [-9.02, -2.18, 21.71], [-4.52, -2.78, 32.97], [-3.48, -4.99, 32.88], [-5.69, -3.87, 32.49], [-6.74, -3.34, 31.02], [-4.31, -2.88, 30.61], [-3.23, -5.13, 30.31], [-4.2, -4.64, 28.85], [-6.44, -3.49, 28.5], [-4.02, -3.04, 28.14], [-5.02, -2.53, 26.7], [-3.93, -4.78, 26.34], [-6.17, -3.64, 25.99], [-2.5, -3.83, 24.53], [-4.74, -2.68, 24.2], [-3.64, -4.93, 23.82], [-4.63, -4.44, 22.37], [-2.22, -3.97, 21.94], [-4.47, -2.86, 21.74], [-5.84, -5.49, 32.97], [-4.8, -7.7, 32.88], [-3.04, 1.55, 32.49], [-4.09, 2.08, 31.02], [-5.64, -5.59, 30.61], [-0.58, 0.29, 30.31], [-1.55, 0.78, 28.85], [-3.79, 1.93, 28.5], [-5.35, -5.75, 28.14], [-6.34, -5.24, 26.7], [-1.28, 0.64, 26.35], [-3.51, 1.78, 25.99], [-3.82, -6.53, 24.54], [-6.06, -5.39, 24.21], [-0.99, 0.47, 23.85], [-2.0, 0.97, 22.52], [-3.62, -6.67, 22.01], [-5.81, -5.52, 21.8]], "relaxed_positions_A": [[-5.96, -0.0, 7.35], [-7.95, -2.03, 8.44], [-5.96, -4.07, 9.63], [-5.96, -2.04, 10.83], [-7.95, -4.07, 12.03], [-5.96, -2.03, 13.15], [-5.96, 0.0, 14.32], [-7.95, -2.03, 15.39], [-5.97, -4.21, 16.63], [-5.96, -2.09, 17.67], [-7.97, -4.07, 18.83], [-5.74, -2.2, 19.98], [-9.94, -4.07, 7.35], [-7.95, 2.03, 8.44], [-5.96, -0.0, 9.63], [-5.96, 2.03, 10.83], [-7.95, -0.0, 12.03], [-5.96, 2.03, 13.15], [-9.94, -4.07, 14.32], [-7.95, 2.04, 15.45], [-6.04, 0.05, 16.65], [-6.03, 2.03, 17.93], [-7.94, -0.19, 19.04], [-6.41, 1.72, 20.44], [-1.99, -0.0, 7.35], [-3.97, -2.03, 8.44], [-9.94, -0.0, 9.63], [-1.99, -2.04, 10.83], [-3.98, -4.07, 12.03], [-1.99, -2.03, 13.15], [-1.99, 0.0, 14.32], [-3.98, -2.05, 15.46], [-1.98, -3.93, 16.68], [-2.03, -2.05, 18.24], [-4.04, -4.27, 18.89], [-3.11, -1.92, 20.46], [-5.96, -4.07, 7.35], [-7.95, -6.1, 8.44], [-1.99, -0.0, 9.63], [-5.96, -6.1, 10.83], [-3.98, -0.0, 12.03], [-5.96, -6.1, 13.15], [-5.96, -4.07, 14.32], [-3.97, 1.98, 15.48], [-2.0, -0.14, 16.69], [-6.0, -6.21, 17.94], [-4.13, 0.11, 18.85], [-5.92, -6.97, 20.43], [-9.94, -0.0, 7.35], [-3.97, -6.1, 8.44], [-9.94, -4.07, 9.63], [-9.94, -2.04, 10.83], [-0.0, -0.0, 12.03], [-9.94, -2.03, 13.15], [-9.94, 0.0, 14.32], [-3.96, -6.12, 15.44], [-9.88, -4.14, 16.61], [-9.9, -2.03, 17.65], [-11.82, -4.08, 18.79], [-10.03, -2.0, 19.95], [-6.48, 3.31, 32.98], [-5.45, 1.1, 32.89], [-7.66, 2.22, 32.5], [-0.75, -1.32, 31.03], [-6.28, 3.2, 30.62], [-5.2, 0.95, 30.32], [-6.17, 1.45, 28.86], [-8.41, 2.6, 28.51], [-5.99, 3.05, 28.15], [-6.98, 3.56, 26.71], [-5.9, 1.31, 26.35], [-8.13, 2.45, 25.99], [-4.49, 2.28, 24.57], [-6.72, 3.43, 24.18], [-5.62, 1.17, 23.87], [-6.64, 1.69, 22.53], [-4.22, 2.13, 22.03], [-10.4, -4.86, 21.73], [-7.81, 0.6, 32.98], [-6.77, -1.62, 32.89], [-8.99, -0.49, 32.5], [-2.08, -4.03, 31.03], [-7.6, 0.49, 30.62], [-6.52, -1.76, 30.32], [-7.5, -1.26, 28.86], [-9.73, -0.11, 28.51], [-7.32, 0.34, 28.15], [-8.31, 0.85, 26.71], [-7.23, -1.4, 26.34], [-9.46, -0.26, 25.99], [-5.82, -0.43, 24.56], [-8.06, 0.71, 24.19], [-6.95, -1.53, 23.82], [-7.94, -1.01, 22.37], [-5.57, -0.52, 22.01], [-7.75, 0.6, 21.76], [-3.17, -0.08, 32.98], [-2.13, -2.29, 32.89], [-4.35, -1.17, 32.5], [-5.39, -0.64, 31.03], [-2.97, -0.18, 30.62], [-1.88, -2.43, 30.32], [-2.86, -1.94, 28.86], [-5.09, -0.79, 28.51], [-2.68, -0.34, 28.15], [-3.67, 0.17, 26.71], [-2.59, -2.08, 26.34], [-4.82, -0.94, 25.99], [-1.17, -1.12, 24.55], [-3.42, 0.02, 24.2], [-2.32, -2.23, 23.83], [-3.33, -1.71, 22.48], [-0.89, -1.26, 21.96], [-3.18, -0.09, 21.72], [-9.13, -2.11, 32.98], [-8.1, -4.33, 32.89], [-10.31, -3.21, 32.5], [-3.4, -6.74, 31.03], [-8.93, -2.22, 30.62], [-7.85, -4.47, 30.32], [-8.82, -3.97, 28.86], [-11.06, -2.83, 28.51], [-8.64, -2.37, 28.15], [-9.63, -1.87, 26.71], [-8.56, -4.11, 26.34], [-10.79, -2.97, 25.99], [-7.14, -3.14, 24.55], [-9.37, -2.0, 24.15], [-8.29, -4.25, 23.84], [-9.25, -3.76, 22.38], [-6.88, -3.28, 22.07], [-9.04, -2.18, 21.73], [-4.5, -2.79, 32.98], [-3.46, -5.0, 32.89], [-5.67, -3.88, 32.5], [-6.72, -3.35, 31.03], [-4.29, -2.9, 30.62], [-3.21, -5.15, 30.32], [-4.18, -4.65, 28.86], [-6.42, -3.5, 28.51], [-4.0, -3.05, 28.15], [-5.0, -2.54, 26.71], [-3.92, -4.79, 26.34], [-6.15, -3.65, 26.0], [-2.5, -3.83, 24.54], [-4.74, -2.68, 24.19], [-3.64, -4.94, 23.81], [-4.64, -4.44, 22.39], [-2.22, -3.98, 21.95], [-4.48, -2.86, 21.72], [-5.82, -5.5, 32.98], [-4.78, -7.72, 32.89], [-3.02, 1.54, 32.5], [-4.07, 2.07, 31.03], [-5.62, -5.61, 30.62], [-0.56, 0.28, 30.32], [-1.53, 0.77, 28.86], [-3.77, 1.92, 28.51], [-5.33, -5.76, 28.15], [-6.32, -5.25, 26.71], [-1.27, 0.63, 26.34], [-3.49, 1.77, 26.0], [-3.82, -6.54, 24.54], [-6.07, -5.38, 24.19], [-0.99, 0.47, 23.85], [-2.01, 0.98, 22.51], [-3.63, -6.67, 22.0], [-5.82, -5.52, 21.81]], "largest_force_eV_per_A": 0.033}, "run_times": ["structure search with the learned potential PET-MAD and D3 (168 atoms): 178 s on 16 vCPUs (Intel Xeon).", "r²SCAN+rVV10 relaxation of a slab in our DFT code, 3 runs (60 to 168 atoms): 27 to 175 s each on 16 vCPUs (AMD EPYC).", "r²SCAN+rVV10 single point of a slab in our DFT code, 3 runs (60 to 168 atoms): 41 to 216 s each on 16 vCPUs (AMD EPYC)."]}